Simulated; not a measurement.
{"formula": "Ag14InBi", "space_group": "P4/mmm", "property": "relaxed structure and formation energy", "method": {"name": "r²SCAN", "program": "dft", "known_error": "On alloys and other crystals with few anions or none in our tests, it missed measured formation enthalpies by 0.05 eV per atom and volumes by 1.5% on average. Its competing phases and elements may have used any of our builds. Put on one zero, their energies agreed within 0.13 meV per atom in nine of ten, but about one magnetic run in fifty ended in another state."}, "notes": ["A learned potential took the relaxation's first steps, and DFT finished it. No distortion of lower symmetry was looked for, except any that an order of spins or orbitals brings, so the crystal may be unstable against one.", "The values with spin–orbit coupling rest on a further run, with no atom moved. All the others leave it out.", "The hull is built from a list of measured and predicted phases of these elements, in the same method. Most of those were relaxed by a learned potential and then loosely by DFT, which in a few left the potential's cell as it was.", "In our tests the cohesive energies of 22 transition metals missed by 0.4 eV per atom on average, and a compound carries its elements' errors in proportion.", "Without spin–orbit coupling, which lowers free atoms of Tl, Pb, Bi and Po, the cohesive energy is too high.", "The states at the Fermi level are averaged over about 0.1 eV.", "A label such as Ag1 counts that element's sites, in the structure's order.", "The formation energy is relative to fcc Ag, tetragonal In and rhombohedral Bi.", "Our list of phases has no other structure of this formula, so none was compared."], "structure": {"cell": {"a": 6.003, "c": 8.162}, "sites": [["Ag", "1a", 0, 0, 0], ["Ag", "1c", 0.5, 0.5, 0], ["Ag", "2e", 0, 0.5, 0.5], ["Ag", "2f", 0, 0.5, 0], ["Ag", "8r", 0.2458, 0.2458, 0.2393], ["In", "1b", 0, 0, 0.5], ["Bi", "1d", 0.5, 0.5, 0.5]], "relaxed_in": "r²SCAN", "before_relaxation": {"source": "a calculated one from the Alexandria database", "space_group": "P4/mmm", "cell": {"a": 6.127, "c": 8.097}, "sites": [["Ag", "1a", 0, 0, 0], ["Ag", "1c", 0.5, 0.5, 0], ["Ag", "2e", 0, 0.5, 0.5], ["Ag", "2f", 0, 0.5, 0], ["Ag", "8r", 0.2455, 0.2455, 0.2395], ["In", "1b", 0, 0, 0.5], ["Bi", "1d", 0.5, 0.5, 0.5]]}}, "values": {"formation_energy_eV_per_atom": 0.027, "energy_above_hull_meV_per_atom": 43, "cohesive_energy_eV_per_atom": 2.78, "band_gap_eV": 0.0, "states_at_fermi_level_per_eV_per_atom": 0.3, "unenhanced_sommerfeld_coefficient_mJ_per_K2_per_mol_of_atoms": 0.7, "density_g_per_cm3": 10.35, "volume_Å3_per_atom": 18.38, "magnetic_order": "none", "formation_energy_with_spin_orbit_eV_per_atom": 0.034, "band_gap_with_spin_orbit_eV": 0.0, "states_at_fermi_level_with_spin_orbit_per_eV_per_atom": 0.3, "dimensions_of_bonding": 3, "is_polar": false, "nearest_neighbours_Å": {"Ag–Ag": 2.86, "Ag–In": 2.98, "Ag–Bi": 3.0}, "neighbours": {"Ag1 and Ag4": "12 Ag at 2.86 to 3.00 Å [cuboctahedron]", "Ag2": "12 Ag (8 at 2.91 and 4 at 3.00 Å) [cuboctahedron]", "Ag3": "2 In at 3.00 Å, 2 Bi at 3.00 Å and 8 Ag at 3.01 Å [cuboctahedron]", "Ag5": "10 Ag at 2.86 to 3.05 Å, 1 In at 2.98 Å and 1 Bi at 3.03 Å [cuboctahedron]", "In": "12 Ag (8 at 2.98 and 4 at 3.00 Å) [cuboctahedron]", "Bi": "12 Ag (4 at 3.00 and 8 at 3.03 Å) [cuboctahedron]"}, "lowest_mixture_of_other_formulas": [{"formula": "Ag7In", "space_group": "Fm-3m", "share_of_atoms": 0.5, "formation_energy_eV_per_atom": -0.032, "structure_is_from": "Alexandria"}, {"formula": "Ag", "share_of_atoms": 0.438}, {"formula": "Bi", "share_of_atoms": 0.062}], "energy_above_that_mixture_meV_per_atom": 43}, "notes_on_the_results": {"notes": ["No lower state came from starting with parallel spins."]}, "run_times": {"relaxation_and_ground_state": ["The learned potential PET-MAD, first guess at the structure, which DFT may not use (16 atoms): 11 s on 4 vCPUs (Intel Xeon).", "r²SCAN single point, 4 runs (16 atoms): from 19 s (108 k-points, light settings) to 57 s (108 k-points, spin-polarised, light settings) on 4 vCPUs (Intel Xeon), summing to 2.2 min.", "r²SCAN single point (16 atoms, 720 k-points): 20 s on 16 vCPUs (Intel Xeon).", "r²SCAN relaxation (16 atoms, 150 k-points, 5 steps): 20 s on 16 vCPUs (Intel Xeon).", "r²SCAN single point with band energies (16 atoms, 150 k-points, bands at 97 k-points): 24 s on 16 vCPUs (Intel Xeon).", "r²SCAN single point with density of states (16 atoms, 64 k-points, 512-point k-mesh for the density of states): 16 s on 16 vCPUs (Intel Xeon).", "r²SCAN+SOC single point with density of states (16 atoms, 64 k-points, 512-point k-mesh for the density of states): 59 s on 16 vCPUs (Intel Xeon).", "Together these used 47 vCPU-minutes."]}}